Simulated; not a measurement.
{"formula": "FrNbCl6", "space_group": "C2/c", "property": "spin–orbit splittings at the band edges", "method": {"name": "r²SCAN with spin–orbit coupling", "program": "dft", "known_error": "In our tests on 11 semiconductors with no atom heavier than tellurium, r²SCAN's split-off energies were typically 5% under the measured ones (in Carrier and Wei, arXiv:cond-mat/0403409), while its gaps are usually too narrow, and its spin splittings have had only one test against measurement (Sakano et al., arXiv:1205.3005)."}, "notes": ["The bands, and so the gap, were made self-consistent with spin–orbit coupling, with no atom moved.", "The crystal has an inversion, which with time reversal keeps every level twofold, so no band's spins are split.", "Coordinates of k are in the reciprocal axes of the conventional cell.", "The remaining notes are on the crystal's structure and ground state.", "Nearly all the compounds of Fr from which the hull is built are copies of like elements' compounds, so a missing competing phase is likelier than usual.", "The gap of a halide in r²SCAN+rVV10 is typically 25 to 35% too narrow, by our tests."], "values": {"r²SCAN_gap_without_the_coupling_eV": 2.59, "r²SCAN_gap_with_the_coupling_eV": 2.57, "valence_top_at": "near k = (0.27, 0.02, −0.15)", "conduction_bottom_at": "zone-boundary point k = (0.5, 0.5, −0.5)", "valence_spin_splitting_meV": 0, "valence_spin_splitting_coefficient_α_eV_Å": 0, "conduction_spin_splitting_meV": 0, "conduction_spin_splitting_coefficient_α_eV_Å": 0}, "structure": {"cell": {"a": 12.206, "b": 6.27, "c": 12.308, "beta": 101.32}, "sites": [["Fr", "4e", 0, 0.1093, 0.25], ["Nb", "4c", 0.25, 0.25, 0], ["Cl", "8f", 0.0804, 0.3915, 0.8987], ["Cl", "8f", 0.1531, 0.0582, 0.5393], ["Cl", "8f", 0.2155, 0.4166, 0.1627]], "relaxed_in": "r²SCAN+rVV10", "starting_structure": "a guess, made by putting other elements into another crystal's structure, with its cell estimated from like compounds, by learned potentials and a fit to DFT's volumes"}, "ground_state": {"method": "r²SCAN+rVV10", "program": "dft", "energy_above_hull_meV_per_atom": 0, "magnetic_order": "none"}, "notes_on_the_results": {"notes": ["Without the coupling, neither edge is a threefold level that lies clear of the other bands, so no split-off energy is given."]}, "run_times": {"this_property": ["r²SCAN single point (16 atoms, 24 k-points): 30 s on 4 vCPUs (Intel Xeon).", "r²SCAN single point (16 atoms, 80 k-points): 9 s on 16 vCPUs (AMD EPYC).", "r²SCAN single point with band energies, 2 runs (16 atoms, 24 k-points): 10 s (bands at 60 k-points) and 12 s (bands at 66 k-points) on 16 vCPUs (AMD EPYC).", "r²SCAN single point with band energies (16 atoms, 24 k-points, bands at 17 k-points): 43 s on 4 vCPUs (Intel Xeon).", "r²SCAN+SOC single point with band energies (16 atoms, 24 k-points, with a search for the band edges over many further k-points): 5.6 min on 16 vCPUs (AMD EPYC).", "Together these used 1.7 vCPU-hours."]}}